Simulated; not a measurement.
{"series": "Wet etching by H₂O₂, as an oxidant, with 1 further water molecule: Si(SiH₃)–SiH₃, with H or F on the centre", "what_changes": "the number of F groups on the centre", "about": "These values are gathered from the members' own records, and the series may have further members that aren't given here. A pair of members is compared in the methods that have both. The methods disagree on it if two put it in opposite orders, each by more than any stated margin, and it's otherwise too close to tell if one is within that margin. Signs are counted likewise. A percentage is null where the mean size is within the margin. Agreement between methods doesn't show that they're right.", "quantities": [{"quantity": "the free-energy barrier at 25 °C, in kJ/mol, as the largest rise from the separate reactants, their complex or an intermediate", "methods_and_checks": ["Each cluster is a free molecule, whose name gives the bond that breaks after a dash, or as atoms 1 and 2 of its SMILES, and one step's rate isn't a film's etch rate. The functionals' values are def2-TZVPD single points by PySCF 2.15.1, in SMD water unless another continuum is named, on B3LYP-D4's structures, which a learned potential proposed, and with B3LYP-D4's vibrations. Any CCSD(T) is Psi4 1.11's DLPNO, with MP2's correction to the basis limit and ωB97M-V's solvation. The separate reactants are the cluster alone, and the etchant with its waters, each at 1 mol/L but for water, which is pure. Every method's barrier is along the path whose top is the lowest found by ωB97M-V, though it may start from a minimum beside that path, and every method's highest free energy is on that same path, which needn't be the lowest by the other methods. These calculations missed their check against measurements. ωB97M-V's barriers are 13 kJ/mol (17%) off on average for molecules in water, and order 49 of 53 clearly different pairs rightly, but its differences are about as far off as the measured ones are large. Against films' etch rates it's 27 kJ/mol (30%) off for Si, Ge and their compounds, and 44 (54%) too low for metals' oxides. It orders only 24 of 35 clear pairs of films rightly, and wrongly makes nitride faster than silica in dilute HF, and Ge slower than Si in H₂O₂.", "In our oxidations by peroxides, ωB97M-V is on average 14 kJ/mol (about 12% of the barrier) above CCSD(T) at 100 highest saddles whose O–O is over 1.7 Å, by up to 49, but on average level with it at 292 shorter ones. So a barrier with a long O–O is probably too high, and its choice between two mechanisms with unlike O–O lengths is unreliable.", "The products' complex is the lowest oxidised form that was found, which may lie further steps beyond the last saddle."], "members": [{"member": "SiH₂(SiH₃)–SiH₃", "note": "Oxidation in several steps.", "ωB97M-V": 137.1, "PBE0-D3(BJ)": 139.0, "LC-ωPBE-D3(BJ)": 150.7, "ωB97M-V in C-PCM": 149.4}, {"member": "Si(SiH₃)F₂–SiH₃", "note": "Oxidation in several steps. Its record lists a doubt.", "ωB97M-V": 98.7, "PBE0-D3(BJ)": 104.4, "LC-ωPBE-D3(BJ)": 103.3, "CCSD(T)": 111.4, "ωB97M-V in C-PCM": 117.1}]}, {"quantity": "the path's highest free energy above the separate reactants at 25 °C, in kJ/mol", "methods_and_checks": ["Each cluster is a free molecule, whose name gives the bond that breaks after a dash, or as atoms 1 and 2 of its SMILES, and one step's rate isn't a film's etch rate. The functionals' values are def2-TZVPD single points by PySCF 2.15.1, in SMD water unless another continuum is named, on B3LYP-D4's structures, which a learned potential proposed, and with B3LYP-D4's vibrations. Any CCSD(T) is Psi4 1.11's DLPNO, with MP2's correction to the basis limit and ωB97M-V's solvation. The separate reactants are the cluster alone, and the etchant with its waters, each at 1 mol/L but for water, which is pure. Every method's barrier is along the path whose top is the lowest found by ωB97M-V, though it may start from a minimum beside that path, and every method's highest free energy is on that same path, which needn't be the lowest by the other methods. These calculations missed their check against measurements. ωB97M-V's barriers are 13 kJ/mol (17%) off on average for molecules in water, and order 49 of 53 clearly different pairs rightly, but its differences are about as far off as the measured ones are large. Against films' etch rates it's 27 kJ/mol (30%) off for Si, Ge and their compounds, and 44 (54%) too low for metals' oxides. It orders only 24 of 35 clear pairs of films rightly, and wrongly makes nitride faster than silica in dilute HF, and Ge slower than Si in H₂O₂.", "In our oxidations by peroxides, ωB97M-V is on average 14 kJ/mol (about 12% of the barrier) above CCSD(T) at 100 highest saddles whose O–O is over 1.7 Å, by up to 49, but on average level with it at 292 shorter ones. So a barrier with a long O–O is probably too high, and its choice between two mechanisms with unlike O–O lengths is unreliable.", "The products' complex is the lowest oxidised form that was found, which may lie further steps beyond the last saddle."], "members": [{"member": "SiH₂(SiH₃)–SiH₃", "ωB97M-V": 137.1, "PBE0-D3(BJ)": 139.0, "LC-ωPBE-D3(BJ)": 150.7, "ωB97M-V in C-PCM": 149.4}, {"member": "Si(SiH₃)F₂–SiH₃", "ωB97M-V": 98.7, "PBE0-D3(BJ)": 104.4, "LC-ωPBE-D3(BJ)": 103.3, "CCSD(T)": 111.4, "ωB97M-V in C-PCM": 117.1}]}, {"quantity": "the free energy of the whole reaction with the neutral reagent, between separate molecules with no explicit water at 25 °C, in kJ/mol", "methods_and_checks": ["Each cluster is a free molecule, whose name gives the bond that breaks after a dash, or as atoms 1 and 2 of its SMILES, and one step's rate isn't a film's etch rate. The functionals' values are def2-TZVPD single points by PySCF 2.15.1, in SMD water unless another continuum is named, on B3LYP-D4's structures, which a learned potential proposed, and with B3LYP-D4's vibrations. Any CCSD(T) is Psi4 1.11's DLPNO, with MP2's correction to the basis limit and ωB97M-V's solvation. The separate reactants are the cluster alone, and the etchant with its waters, each at 1 mol/L but for water, which is pure.", "Against eight measured equilibria, ωB97M-V's net reactions are 28 kJ/mol (109%) too favourable for the four in which HF replaces a borate's OH, and 6 (47%) off on average for the rest."], "members": [{"member": "SiH₂(SiH₃)–SiH₃", "ωB97M-V": -490.0, "PBE0-D3(BJ)": -463.2, "r²SCAN-D4": -476.5, "LC-ωPBE-D3(BJ)": -479.0, "CCSD(T)": -498.5, "ωB97M-V in C-PCM": -492.0}, {"member": "Si(SiH₃)F₂–SiH₃", "ωB97M-V": -549.8, "PBE0-D3(BJ)": -523.6, "r²SCAN-D4": -539.0, "LC-ωPBE-D3(BJ)": -538.9, "CCSD(T)": -560.7, "ωB97M-V in C-PCM": -552.3}], "agreement": {"margin": 4.0, "all methods": {"on_each_member's_sign": {"agree": 2, "disagree": 0}, "on_each_pair's_order": {"agree": 1, "disagree": 0}}, "PBE0-D3(BJ) against ωB97M-V": {"on_each_member's_sign": {"agree": 2, "disagree": 0}, "on_each_pair's_order": {"agree": 1, "disagree": 0}, "mean_difference": 26.5, "mean_absolute_difference_as_percent_of_the_mean_size": 5.1, "mean_absolute_difference_in_changes_between_members_as_percent_of_their_mean_size": 1.0}, "r²SCAN-D4 against ωB97M-V": {"on_each_member's_sign": {"agree": 2, "disagree": 0}, "on_each_pair's_order": {"agree": 1, "disagree": 0}, "mean_difference": 12.1, "mean_absolute_difference_as_percent_of_the_mean_size": 2.3, "mean_absolute_difference_in_changes_between_members_as_percent_of_their_mean_size": 4.5}, "LC-ωPBE-D3(BJ) against ωB97M-V": {"on_each_member's_sign": {"agree": 2, "disagree": 0}, "on_each_pair's_order": {"agree": 1, "disagree": 0}, "mean_difference": 10.9, "mean_absolute_difference_as_percent_of_the_mean_size": 2.1, "mean_absolute_difference_in_changes_between_members_as_percent_of_their_mean_size": 0.2}, "CCSD(T) against ωB97M-V": {"on_each_member's_sign": {"agree": 2, "disagree": 0}, "on_each_pair's_order": {"agree": 1, "disagree": 0}, "mean_difference": -9.7, "mean_absolute_difference_as_percent_of_the_mean_size": 1.9, "mean_absolute_difference_in_changes_between_members_as_percent_of_their_mean_size": 4.0}, "ωB97M-V in C-PCM against ωB97M-V": {"on_each_member's_sign": {"agree": 2, "disagree": 0}, "on_each_pair's_order": {"agree": 1, "disagree": 0}, "mean_difference": -2.25, "mean_absolute_difference_as_percent_of_the_mean_size": 0.4, "mean_absolute_difference_in_changes_between_members_as_percent_of_their_mean_size": 0.8}}}]}